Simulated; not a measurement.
{"formula": "La3Tl", "space_group": "Pm-3m", "property": "orbital make-up of the electronic states", "method": {"name": "r²SCAN, with Löwdin's projections of the states", "program": "our DFT code", "known_error": "In our tests on 61 crystals, our DFT code and VASP agreed within 0.05 eV on a centre and 1 point on a share nine times in ten, but another choice of orbitals often changes a share by 10 to 60% of itself, and typically moves a centre by 0.1 eV, or by 0.3 for an early metal's d and 0.7 for a metal's p."}, "notes": ["Our DFT code projects the states on free atoms' orbitals, made orthogonal by Löwdin's method, and our own script averages over energy, so counts and shares are approximate.", "A shell's centre is the mean energy of the middle 80% of its filled states, over all its element's atoms, and its marks are the means around their 10% and 90% points. Its count includes its share of the bonds, so a formally empty shell has one too.", "Energies are from the Fermi level, and states are counted down to −12 eV, or −17 for La 5d, Tl 6s and Tl 6p. A shell may have gaps between its marks, so its centre is a mean and needn't be a level. Weight in a distant band can pull a mark far out, and the centre too.", "Densities of states are of both spins, and are converged to about 5%, except beside narrow peaks and in dips. Those at the Fermi level are averaged over about 0.1 eV, so beside a steep edge they take in its tail.", "The rest of the states lies in shells that aren't named, such as most elements' outer s, or in no orbital, as between the atoms. Most metals' empty p shells aren't projected on, so their neighbours' counts and shares take in part of that weight.", "The d shell of La is wide enough to take in part of the neighbours' states, so its weight in the filled states and at the Fermi level can be too high.", "The f shell of La is empty in the free atom, so its count is mixed in from other states, and its weight in the filled states and at the Fermi level depends much on the projection.", "These states are calculated without spin–orbit coupling, which would split Tl 6p."], "caution": "The crystal's structure or ground state is in some doubt; see the notes after the results.", "structure": {"cell": {"a": 5.077}, "sites": [["La", "3c", 0, 0.5, 0.5], ["Tl", "1a", 0, 0, 0]], "relaxed_in": "r²SCAN", "starting_structure": "a measured one from the Crystallography Open Database"}, "values": {"filled_shells": {"La 5d": {"electrons_per_atom": 2.2, "centre_eV": -1.02, "lower_mark_eV": -3.5, "upper_mark_eV": -0.2}, "La 4f": {"electrons_per_atom": 0.1, "centre_eV": -0.74, "lower_mark_eV": -2.4, "upper_mark_eV": -0.1}, "Tl 6s": {"electrons_per_atom": 1.3, "centre_eV": -6.39, "lower_mark_eV": -6.7, "upper_mark_eV": -6.0}, "Tl 6p": {"electrons_per_atom": 2.1, "centre_eV": -1.18, "lower_mark_eV": -2.0, "upper_mark_eV": -0.4}}, "states_at_the_fermi_level_per_eV_per_atom": 1.13, "mean_states_per_eV_per_atom_in_ranges_from_the_fermi_level": {"−1.5 to 0 eV": 1.28, "−0.3 to 0 eV": 1.16, "0 to 0.3 eV": 1.18, "0 to 1.5 eV": 1.41}, "shares_at_the_fermi_level_percent": {"La 5d": 74, "Tl 6p": 12, "La 4f": 8, "the rest": 6}, "states_at_the_fermi_level_per_eV_per_atom_of_its_element": {"La 5d": 1.12, "La 4f": 0.12, "Tl 6s": 0.006, "Tl 6p": 0.54}}, "ground_state": {"method": "r²SCAN", "program": "our DFT code", "energy_above_hull_meV_per_atom": 3, "magnetic_order": "ferromagnetic", "kind_of_order_is_decided_in_this_method": false}, "notes_on_the_results": {"notes": ["Within 1.5 eV of the Fermi level the density of states, per eV and atom and averaged over about 0.1 eV, is highest (1.91) at +1.10 eV. Within 1.5 eV of the Fermi level it is lowest (0.85) at −0.40 eV.", "The remaining notes are on the crystal's structure and ground state.", "The magnetic order is undecided, since the lowest states are too close to rank with confidence. DFT often gives a metal weak moments that the real one lacks, so this one's may not be real."]}, "run_times": {"this_property": ["Our DFT code, r²SCAN single point with density of states (4 atoms, 7×7×7 k-mesh, 13×13×13 k-mesh for the density of states, spin-polarised): 35 s on 4 vCPUs (AMD EPYC)."]}}